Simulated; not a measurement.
{"formula": "V6CrAl", "space_group": "Pm-3", "property": "magnetic moments under pressure", "method": {"name": "r²SCAN, from cells of slightly less and more volume with the shape and atoms relaxed, at 0 K", "program": "dft", "known_error": "In our tests of r²SCAN on three strongly magnetic metals, the net moment's fall with pressure was within 12% of the measured one in two of them, but three times too small in YFe₂, and in 29 crystals whose d ln m/d ln V was 1 or more, another meta-GGA found no magnetic order in half, and typically differed by a factor of two in the rest."}, "notes": ["The remaining notes are on the crystal's structure and ground state.", "r²SCAN puts the magnetic metals Cr, Fe and Co too low in energy beside many of their compounds, so one that has been made can seem unstable, most of all where that element is among its competing phases.", "r²SCAN can give a metal moments that are too large, or that the real one lacks, and can choose the wrong order."], "structure": {"cell": {"a": 4.744}, "sites": [["V", "6f", 0.2431, 0, 0.5], ["Cr", "1a", 0, 0, 0], ["Al", "1b", 0.5, 0.5, 0.5]], "relaxed_in": "r²SCAN", "starting_structure": "a calculated one from the Alexandria database"}, "values": {"log_moment_slope_with_log_volume": 5.02, "hydrostatic_bulk_modulus_GPa": 167}, "ground_state": {"method": "r²SCAN", "program": "dft", "energy_above_hull_meV_per_atom": 64, "magnetic_order": "ferrimagnetic"}, "notes_on_the_results": {"notes": ["With 2% less and more volume (steps of 0.02 in ln V), and the shape and atoms relaxed, in the same magnetic order, the pressure changes by +3.49 and −3.19 GPa, which is a bulk modulus of 167 GPa.", "The integral of the spin density's size, which is 0.49 μB per atom, changes by −9.97% when squeezed and by +10.12% when stretched, so d ln m/d ln V is 5.02. The net moment changes by +0.057 and −0.080 μB per formula unit."]}, "run_times": {"this_property": ["r²SCAN relaxation in a fixed cell, 3 runs (8 atoms, 864 k-points, spin-polarised, 3 steps): 14 to 15 s each on 16 vCPUs (Intel Xeon), summing to 44 s."]}}